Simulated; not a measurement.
{"formula": "InGaCr2O6", "space_group": "R3", "property": "infrared spectrum", "method": {"name": "r²SCAN+U (U = 1 eV on Cr), from the harmonic vibrations at Γ and the Born charges, with those charges from Berry phases, and with the electronic permittivity in HSE06", "program": "dft", "known_error": "In our tests of r²SCAN on 200 measured infrared and Raman lines of 41 crystals, half of the frequencies were within 1.6% and nine in ten within 7%, soft ones worst, but no intensity was compared with a measurement; none of those tests was on a magnet."}, "notes": ["In our tests HSE06's electronic permittivity was 5% below the measured one in MnO, and 7 to 25% below PBEsol+U's in four oxides.", "By symmetry, the optical modes are 9A + 9E, seen in both Raman and infrared spectra.", "Only a few kinds of bond are examined in naming a mode's motion, so it may also stretch others.", "The lines are at their harmonic, transverse frequencies. Stability away from Γ wasn't calculated. Intensities are areas, averaged over directions and for a mole of the formula as it's written. A relative one has the largest as 100. Brackets give the direction of the field that is absorbed. Only the main shares of the kinetic energy are given.", "The remaining notes are on the crystal's structure and ground state.", "In our tests on oxides, the gap in r²SCAN with a U missed measured ones by 0.5 eV on average, and was about as often too wide as too narrow.", "r²SCAN+U can choose the wrong magnetic order, or give one to a crystal that really has none."], "structure": {"cell": {"a": 5.128, "c": 13.698}, "sites": [["In", "3a", 0, 0, 0], ["Ga", "3a", 0, 0, 0.4921], ["Cr", "3a", 0, 0, 0.2863], ["Cr", "3a", 0, 0, 0.7895], ["O", "9b", 0.0066, 0.3151, 0.8813], ["O", "9b", 0.0314, 0.7266, 0.3865]], "relaxed_in": "r²SCAN+U (U = 1 eV on Cr)", "starting_structure": "a calculated one from the Alexandria database"}, "values": {"infrared_active_lines": 18, "strongest_line_cm-1": 497, "its_intensity_km_per_mol": 2953, "total_intensity_km_per_mol": 7775, "highest_polar_longitudinal_frequency_cm-1": 711, "lines": [{"frequency_cm-1": 160, "symmetry": "A (∥ c)", "relative_intensity": 0, "raman_active": true, "kinetic_energy": "In 57%, Ga 21%, Cr 15%"}, {"frequency_cm-1": 202, "symmetry": "E (⊥ c)", "relative_intensity": 0, "raman_active": true, "kinetic_energy": "In 56%, Ga 28%"}, {"frequency_cm-1": 221, "symmetry": "A (∥ c)", "relative_intensity": 9, "raman_active": true, "kinetic_energy": "Ga 48%, Cr 29%, O 16%"}, {"frequency_cm-1": 261, "symmetry": "E (⊥ c)", "relative_intensity": 8, "raman_active": true, "kinetic_energy": "Ga 43%, Cr 37%"}, {"frequency_cm-1": 321, "symmetry": "E (⊥ c)", "relative_intensity": 2, "raman_active": true, "kinetic_energy": "O 95%"}, {"frequency_cm-1": 341, "symmetry": "E (⊥ c)", "relative_intensity": 8, "raman_active": true, "kinetic_energy": "Cr 57%, O 41%"}, {"frequency_cm-1": 365, "symmetry": "A (∥ c)", "relative_intensity": 30, "raman_active": true, "kinetic_energy": "O 61%, Cr 38%"}, {"frequency_cm-1": 379, "symmetry": "E (⊥ c)", "relative_intensity": 1, "raman_active": true, "kinetic_energy": "O 52%, Cr 39%"}, {"frequency_cm-1": 382, "symmetry": "A (∥ c)", "relative_intensity": 2, "raman_active": true, "kinetic_energy": "Cr 71%"}, {"frequency_cm-1": 436, "symmetry": "A (∥ c)", "relative_intensity": 3, "raman_active": true, "kinetic_energy": "O 92%"}, {"frequency_cm-1": 475, "symmetry": "E (⊥ c)", "relative_intensity": 39, "raman_active": true, "kinetic_energy": "O 90%", "motion": "stretches Cr–O"}, {"frequency_cm-1": 497, "symmetry": "E (⊥ c)", "relative_intensity": 100, "raman_active": true, "kinetic_energy": "O 82%, Cr 17%", "motion": "stretches Cr–O"}, {"frequency_cm-1": 503, "symmetry": "A (∥ c)", "relative_intensity": 45, "raman_active": true, "kinetic_energy": "O 91%", "motion": "stretches Cr–O"}, {"frequency_cm-1": 525, "symmetry": "A (∥ c)", "relative_intensity": 0, "raman_active": true, "kinetic_energy": "O 98%"}, {"frequency_cm-1": 556, "symmetry": "E (⊥ c)", "relative_intensity": 10, "raman_active": true, "kinetic_energy": "O 96%", "motion": "stretches Cr–O"}, {"frequency_cm-1": 616, "symmetry": "A (∥ c)", "relative_intensity": 0, "raman_active": true, "kinetic_energy": "O 100%"}, {"frequency_cm-1": 626, "symmetry": "E (⊥ c)", "relative_intensity": 2, "raman_active": true, "kinetic_energy": "O 97%", "motion": "stretches Cr–O"}, {"frequency_cm-1": 665, "symmetry": "A (∥ c)", "relative_intensity": 0, "raman_active": true, "kinetic_energy": "O 100%", "motion": "stretches Cr–O"}]}, "ground_state": {"method": "r²SCAN+U", "program": "dft", "energy_above_hull_meV_per_atom": 45, "magnetic_order": "ferromagnetic"}, "notes_on_the_results": {"notes": ["The Born charges, as means over directions and each element's atoms, are 3.37 for In, 3.31 for Ga, 3.26 for Cr and −2.20 for O. A line's dipole needn't follow from the mean Born charges, since their principal values run from −3.15 to −1.41 for O."]}, "run_times": {"this_property": ["r²SCAN+U finite-difference Γ-point phonons with their ground state (10 atoms, 162 k-points, spin-polarised): 2.2 min on 16 vCPUs (Intel Xeon).", "r²SCAN+U single point with Berry-phase polarisation (10 atoms, 6×6×6 k-mesh, spin-polarised): 20 s on 4 vCPUs (Intel Xeon).", "r²SCAN+U single point with Berry-phase polarisation, 20 runs (10 atoms, 6×6×6 k-mesh, spin-polarised): 7 to 25 s each on 16 vCPUs, summing to 5.1 min.", "HSE06 single point (10 atoms, 50 k-points, spin-polarised): 28 s on 16 vCPUs (Intel Xeon).", "HSE06 DFPT permittivity and Born charges with their ground state (10 atoms, 50 k-points, further k-points of its own for the field's response, spin-polarised): 3.0 min on 16 vCPUs (Intel Xeon).", "Together these used 2.9 vCPU-hours."]}}